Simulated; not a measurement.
{"material": "amorphous Al₆₄Mg₃₆ oxide", "family": "silicate glasses and oxynitrides", "design": {"base": "Al", "second": "Mg", "second_percent": 36, "third": null, "third_percent": 0, "fourth": null, "fourth_percent": 0, "nitrogen": 0}, "nominal_atomic_percent": {"Al": 27.59, "Mg": 15.52, "O": 56.9}, "method": "One cell of this glass, which learned potentials quenched from the melt and DFT then relaxed. One cell's values scatter about the glass's. Springs kept the hot anions from pairing. So fast a quench leaves more disorder than a real glass has, and the composition may really crystallise or unmix. VASP then calculated the cells in r²SCAN+rVV10 at one k-point, without spin. A cell counts as relaxed if no force is over 0.15 eV/Å. A learned potential proposes how the ions follow a strain or a field, and directions in which it slides are pinned. That can leave one cell's modulus a fifth too high. The moduli are Voigt's averages, an upper bound. Neighbours are counted within 1.32 times the cation's usual distance to its three nearest anions, and their means are over the cations. The mean bond length averages each kind of bond's median. The formation energy is from the elements' crystals and molecules, whose runs had their own cutoff and k-meshes, with no correction. The electrons' responses are plain r²SCAN's. The spectrum is of independent electrons on a finer mesh, with the empty bands raised by HSE06's shift. Tauc's line is fitted where α is 30,000 to 200,000 per cm, and no gap is given where it ends well below the cells' lowest transitions. The index is at 633 nm, from ε∞ in a finite field, with that spectrum's dispersion.", "check_against_measurements": {"summary": "Against measurements on dense films and bulk glasses of oxides and oxynitrides, this method's mean error, and its root-mean-square error in a change, were: density 1% low and 5% (45 cases); Young's modulus 18% low and 21% (29 cases); index 1% high and 3% (34 cases); dielectric constant κ 3% low and 37% (76 cases); Tauc gap 13% low and 23% (31 cases, and 1 with no value). Over amorphous materials of all sorts, they were 1% high and 2% for 50 bond lengths, and 1% high and 13% for 53 coordination numbers. No formation energy or thermal conductivity was compared.", "properties": {"density": {"bar": "met", "least_change_taken_as_resolved": "12%"}, "Young's modulus": {"bar": "missed, with an error in a change of 21% (23% among films), against a bar of 11% and 64% for predicting no change", "least_change_taken_as_resolved": "26%"}, "refractive index": {"bar": "missed, with an error in a change of 4.1% among films, against a bar of 3.5% and 19% for predicting no change", "least_change_taken_as_resolved": "7%"}, "dielectric constant κ": {"bar": "missed, with an error in a change of 37% (45% among films), against a bar of 15% and 90% for predicting no change", "least_change_taken_as_resolved": "57%"}, "Tauc gap": {"bar": "missed, with an error in a change of 23%, against a bar of 9% and 39% for predicting no change", "least_change_taken_as_resolved": "26%"}, "mean bond length": {"bar": "missed, with an error in a change of 2.7% among films, against a bar of 2% and 22% for predicting no change", "least_change_taken_as_resolved": "4%"}, "mean coordination number": {"bar": "missed, with an error in a change of 13% (15% among films), against a bar of 10% and 69% for predicting no change", "least_change_taken_as_resolved": "17%"}}}, "atoms_in_the_cell": {"Al": 28, "Mg": 15, "O": 57}, "density_g_per_cm3": 3.102, "youngs_modulus_gpa": 136.536, "mean_coordination": 4.581, "mean_bond_length_angstrom": 1.885, "formation_energy_ev_per_atom": -3.14, "bulk_modulus_gpa": 115.248, "shear_modulus_gpa": 52.411, "failures": [], "structure_from_the_learned_potential": {"cubic_cell_side_angstrom": 10.293, "positions_angstrom": {"Al": [[3.55, 3.211, 6.936], [0.678, 3.694, 4.028], [8.948, 1.741, 9.344], [8.243, 7.951, 6.611], [7.643, 4.0, 0.634], [3.302, 6.227, 3.768], [8.306, 5.377, 4.867], [5.132, 7.928, 8.16], [2.997, 2.418, 9.826], [7.441, 2.514, 5.606], [6.474, 2.751, 8.059], [7.435, 5.244, 7.911], [1.93, 0.467, 4.814], [0.996, 0.243, 0.188], [3.157, 8.263, 5.632], [4.519, 9.411, 2.909], [3.289, 2.765, 3.719], [4.173, 7.203, 0.801], [8.419, 6.89, 2.323], [0.266, 3.162, 1.165], [2.218, 8.186, 8.877], [0.102, 2.139, 6.613], [7.326, 9.632, 2.223], [2.846, 4.51, 1.573], [0.138, 9.271, 2.802], [9.985, 6.79, 8.522], [1.407, 5.254, 6.19], [5.284, 1.889, 1.714]], "Mg": [[6.421, 10.282, 7.622], [2.918, 0.222, 7.546], [8.116, 2.274, 2.99], [7.032, 6.804, 10.219], [1.013, 6.683, 1.239], [4.742, 5.562, 6.502], [4.931, 4.876, 9.429], [5.166, 10.075, 10.146], [8.345, 9.165, 9.721], [8.16, 10.186, 4.89], [5.121, 1.037, 5.022], [6.035, 4.655, 3.085], [0.337, 9.278, 6.786], [0.315, 7.25, 4.602], [5.905, 7.587, 4.712]], "O": [[3.322, 4.11, 10.207], [7.299, 1.322, 8.865], [9.567, 0.282, 10.098], [9.255, 8.415, 8.049], [4.198, 3.412, 2.332], [8.989, 1.607, 5.689], [2.101, 8.446, 7.114], [6.165, 1.642, 6.629], [10.088, 7.452, 2.651], [10.065, 2.366, 8.246], [0.89, 3.535, 5.819], [2.992, 6.347, 1.904], [2.336, 4.424, 3.543], [6.804, 4.042, 9.399], [7.867, 8.215, 1.231], [6.918, 1.38, 4.238], [3.479, 10.114, 5.495], [4.337, 0.927, 3.074], [9.015, 2.95, 0.353], [8.516, 6.054, 9.051], [4.875, 5.658, 4.382], [3.737, 7.394, 9.349], [6.472, 0.51, 1.293], [10.033, 5.303, 4.477], [4.628, 9.711, 8.201], [6.565, 8.562, 9.174], [1.467, 1.986, 0.473], [6.96, 9.047, 6.21], [7.799, 6.242, 6.369], [6.676, 3.144, 1.843], [4.385, 1.576, 0.199], [1.083, 4.69, 1.205], [1.971, 9.889, 9.208], [1.15, 0.714, 6.392], [1.186, 9.437, 1.48], [3.966, 2.655, 5.312], [6.196, 9.088, 3.453], [7.642, 3.7, 7.032], [1.198, 9.285, 4.222], [9.923, 2.994, 2.802], [8.87, 10.123, 2.974], [5.025, 3.758, 7.708], [3.834, 8.052, 3.892], [9.385, 8.531, 5.433], [1.758, 1.914, 3.848], [7.512, 6.569, 3.78], [2.948, 4.859, 6.867], [4.389, 8.856, 1.257], [2.133, 6.644, 5.066], [8.113, 5.513, 1.336], [0.947, 7.218, 9.658], [5.884, 6.2, 8.19], [7.479, 3.9, 4.407], [4.614, 7.553, 6.423], [5.44, 6.034, 0.783], [2.903, 2.103, 8.1], [0.274, 6.199, 7.044]]}}, "structure_relaxed_by_dft": {"cubic_cell_side_angstrom": 10.284, "positions_angstrom": {"Al": [[3.546, 3.212, 6.926], [0.687, 3.688, 4.024], [8.939, 1.736, 9.344], [8.227, 7.948, 6.608], [7.637, 3.996, 0.632], [3.296, 6.216, 3.763], [8.296, 5.373, 4.864], [5.124, 7.921, 8.147], [2.992, 2.422, 9.811], [7.432, 2.512, 5.597], [6.466, 2.747, 8.049], [7.427, 5.241, 7.904], [1.926, 0.46, 4.807], [1.0, 0.245, 0.187], [3.151, 8.252, 5.621], [4.502, 9.408, 2.906], [3.302, 2.742, 3.709], [4.17, 7.197, 0.802], [8.417, 6.883, 2.322], [0.265, 3.158, 1.166], [2.215, 8.176, 8.867], [0.11, 2.138, 6.608], [7.317, 9.625, 2.223], [2.847, 4.502, 1.579], [0.146, 9.259, 2.801], [9.973, 6.781, 8.525], [1.407, 5.255, 6.188], [5.285, 1.89, 1.701]], "Mg": [[6.402, 10.275, 7.614], [2.912, 0.223, 7.533], [8.109, 2.285, 2.992], [7.023, 6.801, 10.212], [1.014, 6.662, 1.244], [4.75, 5.555, 6.487], [4.921, 4.873, 9.419], [5.157, 10.066, 10.133], [8.329, 9.164, 9.715], [8.154, 10.177, 4.885], [5.122, 1.025, 5.018], [6.021, 4.65, 3.072], [0.333, 9.27, 6.79], [0.317, 7.248, 4.598], [5.895, 7.58, 4.7]], "O": [[3.318, 4.11, 10.2], [7.292, 1.319, 8.857], [9.559, 0.278, 10.097], [9.238, 8.407, 8.049], [4.205, 3.409, 2.327], [8.986, 1.607, 5.682], [2.1, 8.438, 7.103], [6.16, 1.642, 6.618], [10.084, 7.445, 2.644], [10.059, 2.352, 8.244], [0.889, 3.534, 5.818], [2.997, 6.337, 1.904], [2.343, 4.419, 3.538], [6.799, 4.036, 9.39], [7.859, 8.206, 1.231], [6.914, 1.376, 4.227], [3.477, 10.103, 5.485], [4.337, 0.939, 3.069], [9.007, 2.945, 0.357], [8.501, 6.05, 9.049], [4.878, 5.655, 4.37], [3.735, 7.385, 9.341], [6.466, 0.508, 1.285], [10.025, 5.298, 4.474], [4.613, 9.703, 8.19], [6.551, 8.559, 9.171], [1.467, 1.985, 0.469], [6.951, 9.052, 6.203], [7.784, 6.241, 6.363], [6.671, 3.139, 1.838], [4.378, 1.576, 0.191], [1.084, 4.682, 1.214], [1.964, 9.88, 9.191], [1.151, 0.709, 6.385], [1.201, 9.444, 1.488], [3.971, 2.65, 5.309], [6.181, 9.085, 3.45], [7.631, 3.701, 7.019], [1.2, 9.262, 4.224], [9.917, 2.985, 2.804], [8.865, 10.099, 2.975], [5.019, 3.752, 7.708], [3.826, 8.042, 3.885], [9.374, 8.525, 5.433], [1.761, 1.911, 3.847], [7.512, 6.575, 3.782], [2.953, 4.861, 6.852], [4.389, 8.849, 1.254], [2.129, 6.636, 5.061], [8.104, 5.504, 1.342], [0.942, 7.22, 9.66], [5.876, 6.195, 8.188], [7.466, 3.9, 4.396], [4.611, 7.545, 6.414], [5.437, 6.023, 0.784], [2.894, 2.104, 8.087], [0.275, 6.194, 7.046]]}}, "run_times": ["melt and quench on the learned potential PET-MAD-S 1.6 (with VASP's single points, to correct its pressure), 6 runs (100 to 102 atoms): 5,595 to 12,747 s each on 4 vCPUs (AMD EPYC, Intel Xeon).", "r²SCAN+rVV10 relaxation in VASP, 6 runs (100 to 102 atoms): 162 to 537 s each on 16 vCPUs (AMD EPYC, Intel Xeon).", "r²SCAN response to a field in VASP, 4 runs (100 to 102 atoms): 729 to 1,012 s each on 16 vCPUs (AMD EPYC).", "r²SCAN+rVV10 force constants in VASP, 4 runs (100 to 102 atoms): 586 to 1,069 s each on 16 vCPUs (AMD EPYC).", "r²SCAN+rVV10 elastic constants in VASP, 6 runs (100 to 102 atoms): 600 to 1,106 s each on 16 vCPUs (AMD EPYC).", "HSE06 levels in VASP, 4 runs (100 to 102 atoms): 93 to 150 s each on 16 vCPUs (AMD EPYC, Intel Xeon).", "r²SCAN optical spectrum in VASP, 4 runs (100 to 102 atoms): 496 to 605 s each on 16 vCPUs (AMD EPYC)."]}